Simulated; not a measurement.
{"formula": "C14H10CdN12S2", "space_group": "P2_1/c", "property": "spin–orbit splittings at the band edges", "method": {"name": "r²SCAN with spin–orbit coupling", "program": "dft", "known_error": "In our tests on 11 semiconductors with no atom heavier than tellurium, r²SCAN's split-off energies were typically 5% under the measured ones (in Carrier and Wei, arXiv:cond-mat/0403409), while its gaps are usually too narrow, and its spin splittings have had only one test against measurement (Sakano et al., arXiv:1205.3005)."}, "notes": ["The bands, and so the gap, were made self-consistent with spin–orbit coupling, with no atom moved.", "The crystal has an inversion, which with time reversal keeps every level twofold, so no band's spins are split.", "Coordinates of k are in the reciprocal axes of the conventional cell.", "The remaining notes are on the crystal's structure and ground state.", "The gap in r²SCAN+rVV10 is typically 20 to 30% too narrow, by our tests."], "values": {"r²SCAN_gap_without_the_coupling_eV": 2.36, "r²SCAN_gap_with_the_coupling_eV": 2.35, "valence_top_at": "near k = (0, 0.46, 0)", "conduction_bottom_at": "zone-boundary point k = (0.5, 0, 0)", "valence_spin_splitting_meV": 0, "valence_spin_splitting_coefficient_α_eV_Å": 0, "conduction_spin_splitting_meV": 0, "conduction_spin_splitting_coefficient_α_eV_Å": 0}, "structure": {"cell": {"a": 12.452, "b": 10.724, "c": 6.929, "beta": 106.54}, "sites": [["Cd", "2a", 0, 0, 0], ["C", "4e", 0.0917, 0.2239, 0.3755], ["C", "4e", 0.1559, 0.7392, 0.0204], ["C", "4e", 0.2652, 0.7018, 0.0614], ["C", "4e", 0.3414, 0.1381, 0.8001], ["C", "4e", 0.3913, 0.2522, 0.8665], ["C", "4e", 0.4406, 0.6733, 0.6314], ["C", "4e", 0.49, 0.561, 0.7117], ["N", "4e", 0.0764, 0.1681, 0.8776], ["N", "4e", 0.1542, 0.6339, 0.5218], ["N", "4e", 0.2555, 0.5898, 0.5621], ["N", "4e", 0.3236, 0.6895, 0.5865], ["N", "4e", 0.401, 0.0438, 0.7571], ["N", "4e", 0.5016, 0.2304, 0.4035], ["H", "4e", 0.0805, 0.6844, 0.9915], ["H", "4e", 0.2529, 0.1227, 0.7791], ["H", "4e", 0.3065, 0.6121, 0.0837], ["H", "4e", 0.3415, 0.1693, 0.3903], ["H", "4e", 0.4414, 0.0135, 0.2506], ["S", "4e", 0.1147, 0.0741, 0.3775]], "relaxed_in": "r²SCAN+rVV10", "starting_structure": "a measured one from the Crystallography Open Database"}, "ground_state": {"method": "r²SCAN+rVV10", "program": "dft", "energy_above_hull_meV_per_atom": 304, "magnetic_order": "none"}, "notes_on_the_results": {"notes": ["Without the coupling, neither edge is a threefold level that lies clear of the other bands, so no split-off energy is given.", "The remaining notes are on the crystal's structure and ground state.", "Its volume ends 6% smaller than in the measured structure from which it began. The calculation leaves out thermal and zero-point expansion."]}, "run_times": {"this_property": ["r²SCAN single point, 2 runs (78 atoms): 13 s (16 k-points) and 22 s (54 k-points) on 16 vCPUs (AMD EPYC).", "r²SCAN single point with band energies, 3 runs (78 atoms, 16 k-points): from 20 s (bands at 23 k-points) to 37 s (bands at 56 k-points) on 16 vCPUs (AMD EPYC), summing to 86 s.", "r²SCAN+SOC single point with band energies (78 atoms, 16 k-points, with a search for the band edges over many further k-points): 54 s on 16 vCPUs (AMD EPYC).", "Together these used 47 vCPU-minutes."]}}